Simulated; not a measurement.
{"formula": "Ga3AlAs4", "space_group": "P-43m", "property": "a dopant's or impurity's charge states, levels and formation energy", "of": {"defect": "Se on As's site"}, "series": ["Guests on As's site in Ga3AlAs4 (P-43m)", "Se on As's site in different crystals"], "results": {"r²SCAN": {"method": {"name": "r²SCAN supercell at one k-point, searched from several starting structures in PBEsol, corrected for its size, and set against HSE06's band edges, with the energies of the states that are stable or nearly so from a larger supercell of 96 atoms at four k-points", "program": "VASP 6.6.1 for the supercells and the alignment of the band edges, and our DFT code for the host's permittivities, gap in HSE06 and competing phases, with our own scripts for the search, the relaxations and the size correction", "known_error": "As it's run here, 16 levels of single donors were 0.12 eV from measured ones on average, or 39% of their mean depth. It gave no value for 4 more, which may be the harder ones. The tests of the method as it's run here weren't blind: the calculation, and our rules for which values count, were refined after results on those cases had been seen, though nothing was fitted to them. With earlier builds and no larger supercell, a blind test missed our pass mark on 20 donors, whose depths were 0.15 eV from measured ones on average (75% of the mean depth). Formation energies were checked only for 8 interstitial 3d metals in Si, and were 0.43 eV (16%) from measured ones on average, and mostly too low.", "formation_energies": "They are VASP's, all lowered by 0.01 eV, which is our DFT code's difference from it on single points at a charge of +1, each with its own elements. That is because VASP's PAW files here are lighter."}, "values": {"host_band_gap_in_HSE06_eV": 1.67, "stable_charges": [1, 0], "transition_levels": [{"charges": "+1/0", "rests_on": "a hydrogen-like model with r²SCAN's band mass", "above_valence_band_eV": 1.66, "below_conduction_band_eV": 0.01, "kind": "shallow donor"}], "formation_energy_with_fermi_level_at_valence_band_top_eV": {"+1": -0.43, "0": 1.24, "-1": 3.44}, "formation_energy_with_fermi_level_in_mid_gap_eV": 0.41, "growth_for_these_energies": {"favours_the_defect": "most", "chemical_potentials_from_elements_at_0_K_eV": {"Se": -1.45, "As": -0.9}, "in_equilibrium_with": ["elemental Ga", "solid GaAs from the Materials Project", "solid AlAs from the Materials Project", "solid Al₂Se₃ from the Materials Project"]}}, "bader_charges": {"method": "Bader's partition of r²SCAN's density in our DFT code, on VASP's structures and spins, in units of e. They are usually much smaller than formal charges.", "by_the_cell's_charge": {"+1": {"guest": -1.02, "atom_that_it_replaces": -1.1, "nearest_neighbours": [{"element": "Ga", "count": 3, "mean_charge": 0.83, "in_the_perfect_crystal": 0.77}, {"element": "Al", "count": 1, "mean_charge": 2.11, "in_the_perfect_crystal": 2.1}]}}}, "second_code": {"method": "Our DFT code repeated the stable states in r²SCAN as single points on VASP's structures and spins, with its own PAW files and its own energies of the elements. It then searched each for a lower electronic state, with the spin free and the atoms held. The structures, the band edges, any change in a larger supercell and any hydrogen-like estimate are taken from the first calculation, so those aren't checked.", "formation_energy_from_the_elements_in_mid_gap": {"VASP_eV": -0.12, "dft_eV": -0.14, "difference_as_percent": -9.8}, "search_by_charge": {"+1": "It found no state more than 0.05 eV lower."}}}, "HSE06": {"method": {"name": "HSE06 supercell at one k-point, with the atoms relaxed from where r²SCAN left them after a search in PBEsol, and corrected for its size, with r²SCAN's changes of energy in a larger supercell of 96 atoms at four k-points", "program": "Our DFT code, after the semilocal runs in VASP 6.6.1, with our own scripts for the search, the relaxations and the size correction", "known_error": "As it's run here, 19 levels of single donors were 0.10 eV from measured ones on average, or 32% of their mean depth. It gave no value for 1 more, which may be the harder ones. The tests of the method as it's run here weren't blind: the calculation, and our rules for which values count, were refined after results on those cases had been seen, though nothing was fitted to them. With an earlier build of VASP, no larger supercell and the atoms held, a blind test missed our pass mark on 20 donors, whose depths were 0.13 eV from measured ones on average (59% of the mean depth)."}, "values": {"host_band_gap_eV": 1.67, "stable_charges": [1, 0], "transition_levels": [{"charges": "+1/0", "rests_on": "a hydrogen-like model with r²SCAN's band mass", "above_valence_band_eV": 1.67, "below_conduction_band_eV": 0.0, "kind": "shallow donor"}]}}, "DD-RSH-CAM": {"method": {"name": "DD-RSH-CAM supercell at one k-point, with the atoms relaxed from where r²SCAN left them after a search in PBEsol, and corrected for its size, with r²SCAN's changes of energy in a larger supercell of 96 atoms at four k-points", "program": "Our DFT code, after the semilocal runs in VASP 6.6.1, with our own scripts for the search, the relaxations and the size correction", "known_error": "As it's run here, 20 levels of single donors were 0.15 eV from measured ones on average, or 50% of their mean depth, and mostly too deep. The tests of the method as it's run here weren't blind: the calculation, and our rules for which values count, were refined after results on those cases had been seen, though nothing was fitted to them. With an earlier build of VASP, no larger supercell and the atoms held, a blind test missed our pass mark on 17 donors, whose depths were 0.19 eV from measured ones on average (79% of the mean depth)."}, "values": {"host_band_gap_eV": 1.89, "stable_charges": [1, 0], "transition_levels": [{"charges": "+1/0", "rests_on": "a hydrogen-like model with r²SCAN's band mass", "above_valence_band_eV": 1.89, "below_conduction_band_eV": 0.0, "kind": "shallow donor"}]}}}, "agreement": "The functionals r²SCAN, HSE06 and DD-RSH-CAM agree that this defect can turn positive (a donor level), and that it is stable at a charge of +1 and 0. A level counts here however deep it is, and needn't dope the crystal. The one level that can be compared is (+1/0): r²SCAN, HSE06 and DD-RSH-CAM make it shallow by the same hydrogen-like model, and differ by 1% of the gap. These results aren't independent: the hybrids start from r²SCAN's structures and spins, or from each other's, and try no other charge, and r²SCAN takes HSE06's band edges.", "formation_energy_from_the_elements_in_mid_gap": {"about": "The guest comes from its element at 0 K, and any atom that it replaces returns to its own, so no compound limits their chemical potentials. The Fermi level is in the middle of HSE06's gap, and each method has its own lowest charge there. The elements have r²SCAN's structures and magnetic orders in each method, but for weak moments and moves worth under 0.05 eV, and any change that r²SCAN found in a larger supercell is added in each. Unless it's noted otherwise, the r²SCAN and rev-vdW-DF2 values are VASP's, shifted by our DFT code's difference from it on single points in r²SCAN. The HSE06 value comes from the same code and supercells as its levels, with no dispersion forces. The rev-vdW-DF2 value comes from single points in VASP on r²SCAN's structures and spins, at each charge within 0.5 eV of the lowest in r²SCAN. HSE06's and rev-vdW-DF2's formation energies haven't been checked against measurements.", "r²SCAN": {"program": "VASP, shifted towards our DFT code", "charge": 1, "energy_eV": -0.14}, "HSE06": {"program": "our DFT code", "charge": 1, "energy_eV": -0.19, "by_charge_with_fermi_level_at_valence_band_top_eV": {"+1": -1.02}}, "rev-vdW-DF2": {"program": "VASP, shifted towards our DFT code", "charge": 1, "energy_eV": -0.12}, "agreement": {"on_the_sign": "they agree", "spread_eV": 0.07, "spread_as_percent_of_the_mean_size": 47}}, "explaining_quantities": {"about": "These are for the first supercell, and the charges that came out stable, except those whose energy is only an estimate. Each functional relaxes from the last one's structure, and stops once it's predicted to gain under 8 meV more (16 in r²SCAN, after its first step), so distances may be a few hundredths of an Å off its own minimum, or still the last one's. One k-point can split bonds that should be equal, by as much as 6% for a soft centre in a narrow gap, and so a splitting of that size doesn't show a real distortion. A guest's move off its site may be false too. Orbitals are Kohn–Sham ones at the supercell's one k-point, which misses the band edges, and count from that functional's own valence-band top with no correction for the cell's charge, so they aren't transition levels. The nearest atoms needn't all be bonded.", "host_band_edges_on_r²SCAN's_structure_with_the_mean_potentials_aligned": {"r²SCAN": {"valence_band_top_eV": 0.0, "conduction_band_bottom_eV": 1.28}, "HSE06": {"valence_band_top_eV": -0.18, "conduction_band_bottom_eV": 1.49}}, "host_static_permittivity_in_r²SCAN_principal_values": [12.6, 12.6, 12.6], "r²SCAN": {"moments_and_shares": "within VASP's atomic spheres", "nearest_atoms_of_the_replaced_atom_Å": {"Al": [2.45], "Ga": [2.46, 2.46, 2.46]}, "by_charge": {"+1": {"no_atom_moved_in_this_functional": true, "nearest_atoms_Å": {"Al": [2.51], "Ga": [2.56, 2.56, 2.57]}, "guest_off_its_site_Å": 0.02, "largest_move_of_a_host_atom_Å": 0.12, "the_cell's_moment_μB": 0, "highest_filled_orbital": {"eV": -0.72, "percent_on_the_guest": 1}, "lowest_empty_orbital": {"eV": 1.82, "percent_on_the_guest": 4}}}}, "HSE06": {"moments_and_shares": "Hirshfeld's and Voronoi's, in our DFT code", "nearest_atoms_of_the_replaced_atom_Å": {"Al": [2.45], "Ga": [2.46, 2.46, 2.46]}, "by_charge": {"+1": {"no_atom_moved_in_this_functional": true, "nearest_atoms_Å": {"Al": [2.51], "Ga": [2.56, 2.56, 2.57]}, "guest_off_its_site_Å": 0.02, "largest_move_of_a_host_atom_Å": 0.12, "the_cell's_moment_μB": 0, "highest_filled_orbital": {"eV": -0.76, "percent_on_the_guest": 1}, "lowest_empty_orbital": {"eV": 2.17, "percent_on_the_guest": 3}}}}, "DD-RSH-CAM": {"moments_and_shares": "Hirshfeld's and Voronoi's, in our DFT code", "nearest_atoms_of_the_replaced_atom_Å": {"Al": [2.45], "Ga": [2.46, 2.46, 2.46]}, "by_charge": {"+1": {"no_atom_moved_in_this_functional": true, "nearest_atoms_Å": {"Al": [2.5], "Ga": [2.56, 2.56, 2.57]}, "guest_off_its_site_Å": 0.02, "largest_move_of_a_host_atom_Å": 0.12, "the_cell's_moment_μB": 0, "highest_filled_orbital": {"eV": -0.74, "percent_on_the_guest": 1}, "lowest_empty_orbital": {"eV": 2.21, "percent_on_the_guest": 3}}}}}, "structure": {"host": {"relaxed_in": "r²SCAN", "relaxed_by": "our DFT code", "cell": {"a": 5.671}, "sites": [["Ga", "3c", 0, 0.5, 0.5], ["Al", "1a", 0, 0, 0], ["As", "4e", 0.2498, 0.2498, 0.2498]], "starting_structure": "an ordered model of a disordered alloy, made by putting other elements into a structure from the Materials Project or the Crystallography Open Database and relaxing it with the learned potential PET-OMat"}, "defect_in_r²SCAN": {"supercell_vectors_Å": [[-5.671, -5.671, 5.671], [-5.671, 5.671, 5.671], [-5.671, 0.0, -11.342]], "the_16_nearest_atoms_from_the_guest_by_charge_Å": {"+1": [["Al", -1.45, -1.44, -1.44], ["Ga", 1.47, 1.46, -1.49], ["Ga", -1.5, 1.47, 1.47], ["Ga", 1.48, -1.5, 1.47], ["As", 0.01, 2.82, 2.83], ["As", 2.83, 2.82, 0.01], ["As", 2.84, 0.01, 2.83], ["As", 0.0, -2.84, -2.84], ["As", -0.03, 2.82, -2.85], ["As", -2.85, 2.83, -0.03], ["As", -2.84, -2.84, 0.0], ["As", -2.84, 0.0, -2.84], ["As", -0.02, -2.85, 2.84], ["As", -2.85, -0.04, 2.84], ["As", 2.84, -0.03, -2.85], ["As", 2.84, -2.85, -0.03]]}}}, "notes": {"on all the methods": ["Charges from +1 to −1 were calculated, in a supercell of 48 atoms whose images lie 9.8 Å apart. There, at one mean-value k-point, away from Γ, VASP relaxed 17 defect structures with PBEsol, and then, with r²SCAN, the best at each charge that the defect held. A relaxation stops, often at its first step in the second functional, once it is predicted to gain under 4 meV more in the first or 8 meV in the second (16 after its first step), and that gain is counted. One that runs out of steps may have up to 50 meV left. The size correction (after Kumagai and Oba) uses a static permittivity of 12.6. Of the structures in PBEsol, 4 began from random distortions, at a charge of +1. Where PBEsol left other forms near the best there, the lowest few were relaxed in r²SCAN too. Last, two in PBEsol began from the best structure of a nearby charge. That stage found no clearly lower state that is counted.", "At a charge of −1 the extra electrons spread widely from each of the search's usual starting structures that settled in PBEsol, whose conduction band lies too low. So four distorted starting structures were relaxed again at a k-point where that band lies 0.27 eV higher. The lowest structure that kept those electrons localised was relaxed in r²SCAN at the usual k-point, and kept them there too.", "Only the nearest neighbours are listed, so longer bonds may be left out.", "Every value leaves out spin–orbit coupling, which in r²SCAN narrows the host's gap by 0.10 eV (8%).", "The host was relaxed with its symmetry kept. On a coarser k-mesh that both codes took, VASP's gap with the supercell's PAW files differs from our DFT code's in HSE06 by −0.017 eV (−1.0%), and in DD-RSH-CAM by −0.084 eV (−4.5%). The conduction-band bottom is set by our DFT code's gap, so depths below it from VASP's cells would change by as much against VASP's own.", "DD-RSH-CAM's share of exact exchange comes from the electronic permittivity in r²SCAN, and wasn't made self-consistent. Fitted to the screening in the random-phase approximation on r²SCAN's bands, its inverse range is 1.20 Å⁻¹.", "The search can still miss a lower structure. In 91 settled defects of a random sample, twelve further random starting structures at each charge that they held lowered the least energy at some Fermi level by over 0.1 eV in 11, in r²SCAN's first supercell. The median of those falls was 0.4 eV (17% of the gap), and the largest 1.9 eV. Counting unstable charges too, 27 of 424 states fell by over 0.1 eV. This record's values include no such further random structures.", "To scale any error here, 0.1 eV is 6% of this crystal's gap in HSE06. The tests and other runs of ours that the methods' notes cite mostly used earlier builds of the programs."], "on r²SCAN": ["Aligned by the mean electrostatic potential, HSE06's valence-band top lies 0.18 eV below r²SCAN's, and its conduction-band bottom 0.21 eV above r²SCAN's, whose gap is 1.28 eV with the supercell's settings. Unless it is said below, a deep level stays put while those edges move, so its depth changes by that edge's shift.", "With r²SCAN, VASP also relaxed the states that are stable or nearly so in a larger supercell, of 96 atoms whose images lie 13.9 Å apart, and corrected them likewise. That changed their energies by −0.02 eV at +1. In that cell they and the perfect crystal were last relaxed with four k-points in place of one, which by itself changed their energies by up to 0.01 eV. The results include those changes, while the structures are the first cell's. Any other charge takes the change of the nearest one that was repeated. Counting from the valence-band top, the first cell alone gave (+1/0) shallow, under 0.01 eV from the conduction-band bottom by a hydrogen-like model.", "The level (+1/0) is shallow: no deeper state of its electron was found by a search that began in PBEsol, and a hydrogen-like model with a calculated band mass of 0.099 free-electron masses binds it by under 0.01 eV. No negative state was found to be stable in the gap (though the crossing (+1/−1) lies only 0.26 eV inside the conduction band).", "At a charge of +1, it has 1 Al at 2.51 Å and 3 Ga at 2.56 Å, where As had 1 Al at 2.45 Å and 3 Ga at 2.46 Å.", "At a charge of −1 it or the atoms near it can rearrange, but the best such structure that was found misses being stable by 0.53 eV where it comes nearest: it has 1 Al at 2.44 Å and 2 Ga at 2.50 Å, where As had 1 Al at 2.45 Å and 3 Ga at 2.46 Å (of which 1 Ga is now 3.87 Å away), and one Ga atom has moved 1.5 Å away from the defect's site.", "These energies put the crystal 3 meV per atom above its competing phases of other formulas, which is within the functional's error, so it is taken as level with them, which narrows the chemical potentials' range or fixes them.", "With the Fermi level less than 0.43 eV above the valence-band top its energy is below zero, so it would form until it had pushed the Fermi level back.", "The chemical potentials rest on energies at 0 K in r²SCAN, by our DFT code, of the elements, the host and any competing phases, each relaxed within its symmetry and searched for lower magnetic states in small cells. Those phases were picked from lists of known and predicted crystals by earlier calculations and learned potentials' estimates, so one may have been missed. Unmeasured cells that seem to be only the host with a little of the guest weren't counted."], "on HSE06": ["Our DFT code then relaxed the perfect cell and three of the defect's structures in HSE06, on the same lattice. The perfect cell's atoms hardly moved. The valence-band top and the gap of 1.67 eV are HSE06's by our DFT code for the crystal's own cell, whose atoms were relaxed likewise, but on a k-mesh and with its symmetry kept. That hardly changed the gap.", "At each structure's end our DFT code searched for a lower electronic state, with the net spin free. The atoms were held in that search, so it can miss a state that is lower only once they have moved. For the states that count it found none more than 0.03 eV lower.", "With r²SCAN, VASP also relaxed the states that are stable or nearly so in a larger supercell, of 96 atoms whose images lie 13.9 Å apart, and corrected them likewise. That changed their energies by −0.02 eV at +1. In that cell they and the perfect crystal were last relaxed with four k-points in place of one, which by itself changed their energies by up to 0.01 eV. HSE06 wasn't run in that cell, and its energies at those charges are given the same changes. Any other charge takes the change of the nearest one that was repeated.", "As the Fermi level rises through the gap, the defect's charge goes from +1 to 0. (+1/0) is shallow: no deeper state of its electron was found, and a hydrogen-like model with a calculated band mass of 0.099 free-electron masses binds it by under 0.01 eV. No negative state was found to be stable in the gap (though the crossing (+1/−1) lies only 0.32 eV inside the conduction band).", "Counting from the valence-band top, the study from r²SCAN's energies, in the same gap, has (+1/0) shallow, under 0.01 eV from the conduction-band bottom by a hydrogen-like model.", "At a charge of +1, it has 1 Al at 2.51 Å and 3 Ga at 2.56 Å, where As had 1 Al at 2.45 Å and 3 Ga at 2.46 Å.", "At a charge of −1 it can rearrange, but the best such structure that was found misses being stable by 0.66 eV where it comes nearest: it has 1 Al at 2.44 Å and 2 Ga at 2.50 Å, where As had 1 Al at 2.45 Å and 3 Ga at 2.46 Å (of which 1 Ga is now 3.84 Å away), and one Ga atom has moved 1.4 Å away from the defect's site.", "In HSE06 some of the charge is in a band at a charge of 0, so that state is left out.", "The defect's own relaxation in HSE06 gained 0.00 eV at +1 and 0.01 eV at −1.", "These further numbers aren't settled. A state at a charge of 0 isn't counted, since some of the charge is in a band. If it is counted, then by HSE06's own states, at +1, 0 and −1, (+1/0) lies 0.26 eV inside the conduction band. The energy of so spread an electron depends on the cell. At its one k-point, the perfect crystal's lowest empty level lies 0.60 eV above the conduction-band bottom, and the electron gains up to 0.12 eV by exchange with itself.", "A shallow level's depth isn't the hybrid's own, since the model takes the mass and permittivity that the study in r²SCAN used."], "on DD-RSH-CAM": ["Our DFT code then relaxed the perfect cell and three of the defect's structures in DD-RSH-CAM, on the same lattice. The perfect cell's atoms moved by up to 0.01 Å, which gained 0.01 eV, and the defect's structures were given the same moves beforehand. The valence-band top and the gap of 1.89 eV are DD-RSH-CAM's by our DFT code for the crystal's own cell, whose atoms were relaxed likewise, but on a k-mesh and with its symmetry kept. That widened the gap by 0.01 eV. DD-RSH-CAM's share of exact exchange falls from 100% at short range to 9% at long range, which is the inverse of the crystal's electronic permittivity, and is half way between at 0.4 Å.", "At each structure's end our DFT code searched for a lower electronic state, with the net spin free. The atoms were held in that search, so it can miss a state that is lower only once they have moved. For the states that count it found none more than 0.03 eV lower.", "With r²SCAN, VASP also relaxed the states that are stable or nearly so in a larger supercell, of 96 atoms whose images lie 13.9 Å apart, and corrected them likewise. That changed their energies by −0.02 eV at +1. In that cell they and the perfect crystal were last relaxed with four k-points in place of one, which by itself changed their energies by up to 0.01 eV. DD-RSH-CAM wasn't run in that cell, and its energies at those charges are given the same changes. Any other charge takes the change of the nearest one that was repeated.", "As the Fermi level rises through the gap, the defect's charge goes from +1 to 0. (+1/0) is shallow: no deeper state of its electron was found, and a hydrogen-like model with a calculated band mass of 0.099 free-electron masses binds it by under 0.01 eV. No negative state was found to be stable in the gap (though the crossing (+1/−1) lies only 0.15 eV inside the conduction band).", "Counting from the valence-band top, the study from r²SCAN's energies, in HSE06's gap of 1.7 eV, has (+1/0) shallow, under 0.01 eV from the conduction-band bottom by a hydrogen-like model.", "At a charge of +1, it has 1 Al at 2.50 Å and 3 Ga at 2.57 Å, where As had 1 Al at 2.45 Å and 3 Ga at 2.46 Å.", "At a charge of −1 it can rearrange, but the best such structure that was found misses being stable by 0.30 eV where it comes nearest: it has 1 Al at 2.44 Å and 2 Ga at 2.50 Å, where As had 1 Al at 2.45 Å and 3 Ga at 2.46 Å (of which 1 Ga is now 3.78 Å away), and one Ga atom has moved 1.4 Å away from the defect's site.", "In DD-RSH-CAM some of the charge is in a band at a charge of 0, so that state is left out.", "The defect's own relaxation in DD-RSH-CAM gained 0.00 eV at +1 and 0.01 eV at −1.", "These further numbers aren't settled. A state at a charge of 0 isn't counted, since some of the charge is in a band. If it is counted, then by DD-RSH-CAM's own states, at +1, 0 and −1, (+1/0) lies 0.02 eV inside the conduction band. The energy of so spread an electron depends on the cell. At its one k-point, the perfect crystal's lowest empty level lies 0.42 eV above the conduction-band bottom, and the electron gains up to 0.17 eV by exchange with itself.", "A shallow level's depth isn't the hybrid's own, since the model takes the mass and permittivity that the study in r²SCAN used."]}, "run_times": ["HSE06 single point, with a search for lower states, in our DFT code (48 atoms): 113 s on 8 vCPUs (AMD EPYC).", "HSE06 relaxation, with a search for lower states, in our DFT code, 4 runs (48 atoms): 70 to 207 s each on 8 vCPUs (AMD EPYC, Intel Xeon).", "HSE06 band edges of the host in our DFT code (8 atoms): 5 s on 16 vCPUs (AMD EPYC).", "HSE06 relaxation of the host's own cell in our DFT code (8 atoms): 14 s on 8 vCPUs (AMD EPYC).", "HSE06 band edges of the host in our DFT code (8 atoms): 12 s on 8 vCPUs (AMD EPYC).", "DD-RSH-CAM single point, with a search for lower states, in our DFT code (48 atoms): 141 s on 8 vCPUs (AMD EPYC).", "DD-RSH-CAM relaxation, with a search for lower states, in our DFT code, 4 runs (48 atoms): 105 to 334 s each on 8 vCPUs (AMD EPYC, Intel Xeon).", "DD-RSH-CAM band edges of the host in our DFT code (8 atoms): 8 s on 16 vCPUs (AMD EPYC).", "DD-RSH-CAM relaxation of the host's own cell in our DFT code (8 atoms): 29 s on 8 vCPUs (Intel Xeon).", "DD-RSH-CAM band edges of the host in our DFT code (8 atoms): 76 s on 8 vCPUs (Intel Xeon).", "HSE06 single point of a reference in our DFT code, 2 runs (2 to 3 atoms): 17 to 28 s each on 8 vCPUs (AMD EPYC).", "r²SCAN single point, with a search for lower states, in our DFT code, 2 runs (48 atoms): 39 to 40 s each on 8 vCPUs (AMD EPYC).", "r²SCAN single point of a reference in our DFT code, 2 runs (2 to 3 atoms): 3 to 5 s each on 8 vCPUs (AMD EPYC)."]}